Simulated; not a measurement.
{"formula": "Ba2Pt4Ga3Sb", "space_group": "P-4m2", "property": "Mössbauer parameters", "of": {"nucleus": "121Sb"}, "method": {"name": "r²SCAN", "program": "dft", "known_error": "In our tests its isomer shifts missed 16 measured ones by 0.5 mm/s on average, and its quadrupole couplings missed 83 measured ones of various elements, three of them Sb's, by 10% in the median."}, "notes": ["The parameters are for atoms at rest. Velocities are for the γ ray of 37.13 keV. The coupling is eQVzz, for the ground level's tabulated quadrupole moment Q of −543 mb (Stone, IAEA, INDC(NDS)-0833, 2021).", "The isomer shift is against InSb, from the density at the nucleus by a straight line that is fitted to the measured shifts of 16 sites. In our tests that line put InSb itself at +0.47 mm/s, and not at zero. How well it ranks similar crystals hasn't been tested.", "Spin–orbit coupling is left out, which can move the gradients at and beside Pt and Sb. In our tests it moved some heavy elements' by next to nothing, and Bi's in Bi₂Se₃ by over half."], "structure": {"cell": {"a": 4.609, "c": 10.25}, "sites": [["Ba", "2g", 0, 0.5, 0.2415], ["Pt", "1a", 0, 0, 0], ["Pt", "1b", 0.5, 0.5, 0], ["Pt", "2g", 0, 0.5, 0.6302], ["Ga", "1c", 0.5, 0.5, 0.5], ["Ga", "2g", 0, 0.5, 0.884], ["Sb", "1d", 0, 0, 0.5]], "relaxed_in": "r²SCAN", "starting_structure": "a calculated one from the Alexandria database"}, "values": {"sites": {"Sb": {"isomer_shift_mm_per_s": 0.96, "quadrupole_coupling_mm_per_s": 5.19, "Vzz_1e21_V_per_m2": -11.8, "asymmetry": 0, "Vzz_axis": "along c"}}}, "ground_state": {"method": "r²SCAN", "program": "dft", "energy_above_hull_meV_per_atom": 51, "magnetic_order": "none"}, "notes_on_the_results": {"notes": ["By Löwdin's projections, Sb's valence shell holds 1.50 s and 3.27 p electrons, of which the p orbital along the axis of Vzz holds 1.16 electrons, and the two across it 1.06 each on average. These counts move charge from anions to cations, so they compare only between sites with like neighbours, and to about 0.03 electron. In our tests an imbalance of under 0.2 electron followed the gradient poorly. In a few test crystals an s electron was worth about −19 mm/s of shift, and a p electron +1."]}, "run_times": {"this_property": ["r²SCAN single point with electric field gradients, 2 runs (10 atoms): 18 s (968 k-points) and 31 s (1,800 k-points) on 16 vCPUs (AMD EPYC).", "r²SCAN single point (10 atoms, 384 k-points): 50 s on 4 vCPUs (AMD EPYC).", "Together these used 16 vCPU-minutes."]}}